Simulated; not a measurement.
{"formula": "Cs2NaGaF6", "space_group": "R-3m", "property": "refractive index and optical absorption", "method": {"name": "r²SCAN by independent particles, moved to HSE06's gap, without excitons, local fields, phonons or spin–orbit coupling", "program": "dft", "known_error": "In our tests on 54 crystals with direct gaps over 1.2 eV, it missed the refractive index measured below the gap by 3% on average, while Abbe numbers were about a quarter too high, and absorption near the edge was often only half the measured."}, "notes": ["The onsets rest on HSE06's gap, which is too narrow in such halides, and leave out excitons, which lower a real edge and so take back part of that error. In our tests on five, that gap lay from 1.5 eV under the measured edge of absorption to 0.3 above it.", "The remaining notes are on the crystal's structure and ground state.", "The gap of a halide in r²SCAN is typically 25 to 35% too narrow, by our tests."], "structure": {"cell": {"a": 6.227, "c": 30.17}, "sites": [["Cs", "6c", 0, 0, 0.1278], ["Cs", "6c", 0, 0, 0.2818], ["Na", "6c", 0, 0, 0.403], ["Ga", "3a", 0, 0, 0], ["Ga", "3b", 0, 0, 0.5], ["F", "18h", 0.1411, 0.8589, 0.4621], ["F", "18h", 0.1458, 0.8542, 0.036]], "relaxed_in": "r²SCAN", "starting_structure": "a calculated one from the Materials Project"}, "values": {"refractive_index_at_long_wavelengths": 1.49, "electronic_permittivity": 2.21, "refractive_index_at_589_nm": 1.49, "refractive_index_at_589_nm_by_polarisation": {"across c": 1.5, "along c": 1.49}, "birefringence_at_long_wavelengths": 0.001, "birefringence_at_589_nm": 0.001, "abbe_number": 94, "onset_of_direct_absorption_at_1_per_μm_eV": 8.83, "onset_above_band_gap_eV": 0.21, "onset_of_direct_absorption_at_10_per_μm_eV": 9.41, "direct_absorption_at_589_nm_per_μm": 0, "efficiency_of_an_ideal_solar_cell_0.5_μm_thick_by_direct_absorption_percent": 0.0}, "ground_state": {"method": "r²SCAN", "program": "dft", "energy_above_hull_meV_per_atom": 0, "magnetic_order": "none"}, "notes_on_the_results": {"notes": ["Every transition is moved up by 1.35 eV, which makes the least direct gap 8.66 eV, as in HSE06. The band gap in HSE06 is 8.62 eV, and without phonons nothing is absorbed between the two.", "The transition across r²SCAN's least direct gap, at Γ, is forbidden or nearly so: its Kane energy 2|p|²/m is under 0.01 eV. The first transition at that point whose mean Kane energy is 1 eV or more lies 0.15 eV higher.", "Some polarisation reaches 1 per μm at 8.82 eV, and at 8.92 eV all of them do, a spread of 0.10 eV. By axis, it is first reached at 8.82 eV across c and 8.92 eV along c.", "Up to 16 eV, the mean ε₂, smoothed, has peaks of 1.3 at 10.6 eV, 2.2 at 12.5 eV and 4.8 at 15.7 eV."]}, "run_times": {"this_property": ["HSE06 single point with band energies (20 atoms, 25 k-points, bands at 4 k-points): 28 s on 16 vCPUs (AMD EPYC).", "r²SCAN single point with independent-particle optics, 2 runs (20 atoms, 49 k-points): 16 s (1 k-point for the optics, 50 empty bands) and 5.9 min (79 empty bands) on 4 vCPUs (AMD EPYC).", "Together these used 32 vCPU-minutes."]}}